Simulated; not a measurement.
{"formula": "Bi2Se2S", "space_group": "R3m", "property": "Seebeck coefficient against doping and temperature", "of": {"carriers": "holes"}, "method": {"name": "Boltzmann equation at a constant relaxation time, on r²SCAN's bands with spin–orbit coupling and without rVV10", "program": "The DFT code and BoltzTraP2 26.3.1", "known_error": "In our tests on 18 doped crystals with gaps under 1 eV in r²SCAN, it missed 76 measured coefficients by 24 μV/K in the median, and nine in ten by under 100. Our checks add no k-points between the lines that a note describes, so a value can occasionally be off by several times what they show, above all where many bands cross near an edge, as in a supercell."}, "notes": ["The undoped values hang on the gap, and the coefficient above all on the assumption that electrons and holes have the same relaxation time. At 300 K they hold only for a perfect crystal, since a real one's defects can outnumber so few carriers.", "Each mass is that of one parabolic band with as many holes and the same conductivity or Seebeck coefficient. Those are of the holes alone, and count the undoped crystal's own among them.", "The values without an axis are for grains of all orientations side by side.", "While one sign of carrier conducts, the coefficient depends on how the relaxation time changes with energy, and not on its length. The second set of values has scattering in proportion to the density of states, which in doped crystals missed measurements by more, nearly always falling short, and sometimes had the wrong sign.", "Doping only moves the Fermi level in the static crystal's bands, which is crude at 10²¹ per cm³. Phonon drag and polarons are left out, and whether the crystal can be so doped or so heated isn't calculated.", "The remaining notes are on the crystal's structure and ground state.", "The ground state's two gaps alone don't show whether spin–orbit coupling has inverted the bands.", "Without spin–orbit coupling, the gap in r²SCAN+rVV10 of a compound of Pb, Bi or Po can be far wider than the real one, as it is in PbTe and Bi₂Te₃.", "With spin–orbit coupling a gap in r²SCAN+rVV10 is usually too narrow, unless the bands are inverted, so it needn't be nearer the real one than the gap without."], "caution": "Some of these results are doubtful; see the notes after them.", "structure": {"cell": {"a": 4.104, "c": 28.899}, "sites": [["Bi", "3a", 0, 0, 0], ["Bi", "3a", 0, 0, 0.1981], ["Se", "3a", 0, 0, 0.3876], ["Se", "3a", 0, 0, 0.5985], ["S", "3a", 0, 0, 0.8168]], "relaxed_in": "r²SCAN+rVV10", "starting_structure": "a calculated one from the Open Quantum Materials Database"}, "values": {"net_doping_per_cm3": [1e+18, 1e+19, 1e+20, 1e+21], "seebeck_coefficient_microvolt_per_K": {"300 K": [432, 271, 174, 59], "600 K": [-38, 326, 270, 119], "900 K": [-50, 40, 302, 168]}, "seebeck_coefficient_with_scattering_by_density_of_states_microvolt_per_K": {"300 K": [283, 124, 18, 31], "600 K": [-221, -78, 96, 48], "900 K": [-154, -164, -20, 66]}, "seebeck_coefficient_by_axis_microvolt_per_K": {"a": {"300 K": [432, 270, 166, 54], "600 K": [-73, 301, 260, 111], "900 K": [-88, -7, 284, 160]}, "c": {"300 K": [431, 278, 210, 74], "600 K": [227, 437, 309, 141], "900 K": [278, 346, 363, 191]}}, "conductivity_over_relaxation_time_1e18_per_ohm_m_s": {"300 K": [0.058, 0.54, 4.5, 35], "600 K": [0.35, 0.5, 3.9, 32], "900 K": [1.6, 1.5, 3.6, 29]}, "conductivity_over_relaxation_time_by_axis_1e18_per_ohm_m_s": {"a": {"300 K": [0.073, 0.68, 5.6, 39], "600 K": [0.47, 0.61, 4.6, 36], "900 K": [2.1, 1.9, 4.1, 32]}, "c": {"300 K": [0.028, 0.25, 2.2, 27], "600 K": [0.12, 0.27, 2.4, 26], "900 K": [0.5, 0.59, 2.5, 24]}}, "undoped_seebeck_coefficient_microvolt_per_K": {"300 K": -182, "600 K": -99, "900 K": -58}, "undoped_seebeck_coefficient_with_scattering_by_density_of_states_microvolt_per_K": {"300 K": -362, "600 K": -218, "900 K": -153}, "undoped_seebeck_coefficient_by_axis_microvolt_per_K": {"a": {"300 K": -201, "600 K": -128, "900 K": -95}, "c": {"300 K": null, "600 K": 155, "900 K": 269}}, "undoped_conductivity_over_relaxation_time_1e18_per_ohm_m_s": {"300 K": 0.012, "600 K": 0.38, "900 K": 1.6}, "undoped_conductivity_over_relaxation_time_by_axis_1e18_per_ohm_m_s": {"a": {"300 K": 0.015, "600 K": 0.51, "900 K": 2.2}, "c": {"300 K": 0.0043, "600 K": 0.12, "900 K": 0.49}}, "undoped_carriers_of_each_sign_per_cm3": {"300 K": 5.9e+16, "600 K": 2.4e+18, "900 K": 1.3e+19}, "fermi_level_below_the_valence_band_top_eV": {"300 K": [-0.05, 0.01, 0.09, 0.23], "600 K": [-0.15, -0.09, 0.04, 0.21], "900 K": [-0.2, -0.18, -0.04, 0.18]}, "conductivity_mass_in_electron_masses": {"300 K": [0.49, 0.52, 0.63, 0.8], "600 K": [0.68, 0.69, 0.73, 0.87], "900 K": [0.82, 0.82, 0.84, 0.96]}, "seebeck_mass_in_electron_masses": {"300 K": [0.67, 0.81, 1.6, 2.0], "600 K": [1.6, 1.7, 1.9, 2.2], "900 K": [2.1, 2.1, 2.2, 2.4]}, "highest_power_factor_over_relaxation_time_1e10_W_per_m_K2_s": {"300 K": 19, "600 K": 46, "900 K": 83}, "doping_at_that_power_factor_per_cm3": {"300 K": 3e+20, "600 K": 7e+20, "900 K": 1e+21}, "seebeck_coefficient_at_that_power_factor_microvolt_per_K": {"300 K": 118, "600 K": 139, "900 K": 168}, "gap_of_these_bands_eV": 0.23}, "ground_state": {"method": "r²SCAN+rVV10", "program": "dft", "energy_above_hull_meV_per_atom": 23, "magnetic_order": "none"}, "notes_on_the_results": {"notes": ["The undoped crystal's own electrons and holes change the coefficient by 10 μV/K or more up to 10¹⁸ per cm³ at 300 K, up to 10¹⁹ at 600 K and up to 10²⁰ at 900 K, and the second set's often at heavier doping and lower temperature too. Those values, of which some even have their sign reversed, hang on the gap, and on giving electrons and holes the same relaxation time. r²SCAN usually makes a gap too narrow. HSE06 gives these bands a gap of 0.38 eV.", "The bands have a gap of 0.23 eV, against a gap of 0.90 eV without spin–orbit coupling.", "Within 0.3 eV of their top, the valence bands have maxima at Γ (one valley).", "The sums count the calculated bands' states within 1.2 eV of the band edges, with BoltzTraP2's limit on the Fermi function's argument (fd._FD_XMAX) set to 60. For the second set, our script finds the mean squared velocity at each energy in bins of 0.005 meV, on up to eight randomly shifted k-meshes.", "BoltzTraP2 interpolated the bands from 1,127 k-points that symmetry leaves distinct, and misses further points near the edges by about 1 meV. The crystal's lattice planes lie up to 9.6 Å apart, so each k-point near a band edge was put on a line of 16 across the zone, at right angles to those planes. As a check, the sums were repeated with lines of half as many, and with a Fourier series that is smoother from one line to the next, and on a coarser mesh of the interpolated bands, each time with other random shifts. That changes the given tables of Seebeck coefficients and conductivities by 5% or less, with a coefficient's size taken as at least 86 μV/K and at most 500. Any that it changes by over 5%, or doesn't give, is null, as is an axis's coefficient wherever its conductivity is. So is any mass or power factor that rests on one, or itself changes by over 10%, or whose best doping isn't settled.", "The highest power factor is sought among the dopings of 10¹⁷ to 10²¹ per cm³ that give the coefficient the carriers' own sign, and leave the Fermi level within 0.5 eV of the gap. At 900 K it is still rising at one of those limits.", "The remaining notes are on the crystal's structure and ground state.", "The crystal lies 23 meV per atom above another structure of this formula, one built by analogy with a form of Bi₂Te₂S, in space group R-3m."]}, "run_times": {"this_property": ["r²SCAN single point, 2 runs (5 atoms): 7 s (100 k-points) and 9 s (338 k-points) on 4 vCPUs (AMD EPYC).", "r²SCAN single point with band energies, 2 runs (5 atoms, 200 k-points): 10 s (bands at 7 k-points) and 19 s (bands at 104 k-points) on 4 vCPUs (AMD EPYC).", "r²SCAN+SOC single point with band energies, 3 runs (5 atoms, 144 k-points): from 6 s (bands at 45 k-points) to 41 s (bands at 161 k-points) on 16 vCPUs, summing to 67 s.", "r²SCAN+SOC single point with band energies (5 atoms, 144 k-points, bands at 17 k-points): 33 s on 4 vCPUs (Intel Xeon).", "r²SCAN+SOC single point with band energies, 4 runs (5 atoms, 144 k-points, bands at 224 k-points): 91 s to 2.1 min each on 4 vCPUs (Intel Xeon), summing to 7.3 min.", "BoltzTraP2, band interpolation and Boltzmann transport, 4 runs (5 atoms, 12 bands): from 50 s to 1.9 min (both of those: 1,127 irreducible k-points) on 4 vCPUs, summing to 5.9 min.", "BoltzTraP2, band interpolation and search for valleys (5 atoms, 12 bands, 237 irreducible k-points): 20 s on 4 vCPUs (AMD EPYC).", "Together these used 77 vCPU-minutes."]}}